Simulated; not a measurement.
{"formula": "ScZn2", "space_group": "P6_3/mmc", "property": "relaxed structure and formation energy", "method": {"name": "r²SCAN", "program": "dft", "known_error": "On alloys and other crystals with few anions or none in our tests, it missed measured formation enthalpies by 0.05 eV per atom and volumes by 1.5% on average. Its competing phases and elements may have used one too. Put on one zero, their energies agreed within 0.13 meV per atom in nine of ten, but about one magnetic run in fifty ended in another state."}, "notes": ["A learned potential took the relaxation's first steps, and DFT finished it. No distortion of lower symmetry was looked for, except any that an order of spins or orbitals brings, so the crystal may be unstable against one.", "The hull is built from a list of measured and predicted phases of these elements, in the same method. Most of those were relaxed by a learned potential and then loosely by DFT, which in a few left the potential's cell as it was.", "In our tests the cohesive energies of 22 transition metals missed by 0.4 eV per atom on average, and a compound carries its elements' errors in proportion.", "The states at the Fermi level are averaged over about 0.1 eV.", "A label such as Zn1 counts that element's sites, in the structure's order.", "The formation energy is relative to hcp Sc (ferromagnetic in r²SCAN, unlike the real metal; the moments lower it by about 40 meV per atom) and hcp Zn.", "A real form can lie above another if it is made at high pressure or temperature. DFT can also misrank two forms, as r²SCAN puts rutile above anatase, and hcp Co above bcc."], "structure": {"cell": {"a": 5.217, "c": 8.409}, "sites": [["Sc", "4f", "1/3", "2/3", 0.0617], ["Zn", "2a", 0, 0, 0], ["Zn", "6h", 0.8291, 0.6582, 0.25]], "relaxed_in": "r²SCAN", "before_relaxation": {"source": "a calculated one from the Materials Project", "space_group": "P6_3/mmc", "cell": {"a": 5.226, "c": 8.425}, "sites": [["Sc", "4f", "1/3", "2/3", 0.0613], ["Zn", "2a", 0, 0, 0], ["Zn", "6h", 0.8292, 0.6584, 0.25]]}}, "values": {"formation_energy_eV_per_atom": -0.389, "energy_above_hull_meV_per_atom": 18, "cohesive_energy_eV_per_atom": 2.71, "band_gap_eV": 0.0, "states_at_fermi_level_per_eV_per_atom": 0.75, "unenhanced_sommerfeld_coefficient_mJ_per_K2_per_mol_of_atoms": 1.78, "density_g_per_cm3": 5.89, "volume_Å3_per_atom": 16.52, "magnetic_order": "none", "dimensions_of_bonding": 3, "is_polar": false, "nearest_neighbours_Å": {"Zn–Zn": 2.54, "Sc–Zn": 3.0}, "neighbours": {"Sc": "12 Zn (3 at 3.00, 6 at 3.05 and 3 at 3.06 Å) and 4 Sc (1 at 3.17 and 3 at 3.19 Å)", "Zn1": "6 Zn at 2.61 Å and 6 Sc at 3.06 Å [icosahedron]", "Zn2": "6 Zn (2 at 2.54, 2 at 2.61 and 2 at 2.68 Å) and 6 Sc (2 at 3.00 and 4 at 3.05 Å) [icosahedron]"}, "lowest_mixture_of_other_formulas": [{"formula": "ScZn3", "space_group": "Pnma", "share_of_atoms": 0.667, "formation_energy_eV_per_atom": -0.359, "structure_is_by_analogy": true}, {"formula": "ScZn", "space_group": "Pm-3m", "share_of_atoms": 0.333, "formation_energy_eV_per_atom": -0.407, "structure_is_from": "the Materials Project"}], "energy_above_that_mixture_meV_per_atom": -13}, "notes_on_the_results": {"notes": ["The crystal lies 18 meV per atom above another structure of this formula, one built by analogy with a form of LuZn₂, in space group P6/mmm. That structure has a formation energy of −0.407 eV per atom and 17.1 Å³ per atom, and is listed with 6 atoms in its primitive cell. On its own mesh of k-points, that structure's gap is zero in r²SCAN.", "The relaxed crystal is itself among the listed phases, one from the Materials Project, and the Materials Project or the COD lists a sample in its space group.", "No lower state came from starting with parallel or opposed spins. The first, coarse run had moments, which died in the relaxation."]}, "run_times": {"relaxation_and_ground_state": ["r²SCAN single point, 10 runs (12 atoms): from 7 s (240 k-points, light settings) to 27 s (245 k-points, spin-polarised, light settings) on 4 vCPUs (AMD EPYC), summing to 2.8 min.", "r²SCAN single point, 2 runs (24 atoms, 120 k-points, spin-polarised, light settings): 13 to 17 s each on 16 vCPUs (AMD EPYC).", "r²SCAN relaxation, 2 runs (12 atoms, 245 k-points, spin-polarised, 5 steps): 20 to 21 s each on 16 vCPUs (AMD EPYC).", "r²SCAN single point with band energies (12 atoms, 320 k-points, bands at 125 k-points): 9 s on 16 vCPUs (AMD EPYC).", "Together these used 33 vCPU-minutes."]}}